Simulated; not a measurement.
{"formula": "TlInSe2", "space_group": "I4/mcm", "property": "relaxed structure and ground state", "method": {"name": "HSEsol", "program": "dft", "in_general": "The crystal is relaxed with density functional theory in a plane-wave PAW code, using HSEsol, a hybrid of PBEsol with a quarter of exact exchange at short range, with spin. DFT starts from a learned potential's guess (PET-MAD or PET-OMat) where that lies near the starting structure, and from the starting structure too where the guess goes far. A few collinear magnetic orders are tried wherever a moment survives, and the relaxation keeps the starting symmetry unless such an order lowers it. All this is at 0 K, for perfectly ordered crystals, without zero-point energy, spin–orbit coupling, a Hubbard U or long-range dispersion forces. Here r²SCAN relaxes each crystal first and searches its magnetic orders. HSEsol then relaxes it again on a coarser k-mesh, and its energy is corrected to the usual mesh by the change that r²SCAN shows between the two. In HSE06, where we tested it, that leaves an error of about 2 meV per atom in an insulator, and up to 20 in a metal. Where both functionals give a crystal no moments and a gap of over 0.15 eV, and r²SCAN shows that the coarser mesh displaces its structure, that is corrected in the same way.", "caveats": ["Spin–orbit coupling, which is left out, may narrow or close this gap. In our tests on 202 insulators with thallium, pooled over methods from PBE and r²SCAN to hybrids and G₀W₀, it took 0.15 eV off the gap in the median, and up to 1.0.", "HSEsol keeps HSE06's screening length, which HSE06's authors chose partly by its agreement with 13 solids' measured band gaps, and this crystal may have been among them."]}, "structure": {"cell": {"a": 8.014, "c": 6.81}, "sites": [["Tl", "4a", 0, 0, 0.25], ["In", "4b", 0, 0.5, 0.25], ["Se", "8h", 0.1731, 0.6731, 0]], "relaxed_in": "HSEsol", "starting_structure": "a measured one from the Crystallography Open Database", "before_relaxation": {"space_group": "I4/mcm", "cell": {"a": 8.064, "c": 6.833}, "sites": [["Tl", "4a", 0, 0, 0.25], ["In", "4b", 0, 0.5, 0.25], ["Se", "8h", 0.174, 0.674, 0]]}}, "values": {"volume_Å3_per_atom": 27.33, "density_g_per_cm3": 7.25, "formation_energy_eV_per_atom": -0.607, "band_gap_eV": 0.95, "least_direct_gap_eV": 0.95, "magnetic_order": "none"}, "measured": ["Measured at an unlisted temperature: a = 8.064 Å and c = 6.833 Å (Banys et al., Materials Letters 9, 269, 1990; COD 1537727). The relaxed volume is 1.6% smaller. In the measured cell, the relaxed fractional coordinates put every atom within 0.01 Å of its measured place."], "notes_on_the_results": {"notes": ["Relaxed TlInSe₂: space group I4/mcm, 8 atoms in the primitive cell, 27.33 Å³ per atom, 7.25 g/cm³", "Neighbours: Tl has 2 Tl at 3.41 Å and 8 Se at 3.42 Å [TlSe₈ square antiprism]. In has 4 Se at 2.60 Å [InSe₄ tetrahedron, angles 98 to 115°]. Se has 2 In at 2.60 Å (82° apart) and 4 Tl at 3.42 Å. The shortest In–In distance is 3.41 Å.", "Formation energy: −0.607 eV per atom, from hcp Tl (space group P6_3/mmc), tetragonal In (space group I4/mmm) and trigonal Se (space group P3_121).", "Magnetism: no moments.", "r²SCAN had relaxed the crystal to 28.85 Å³ per atom.", "Band gap (HSEsol): 0.95 eV, direct, at the zone-boundary point k = (1, 0, 0). Spin–orbit coupling, which is left out, may narrow or close this gap. In our tests on 202 insulators with thallium, pooled over methods from PBE and r²SCAN to hybrids and G₀W₀, it took 0.15 eV off the gap in the median, and up to 1.0. On this structure r²SCAN's gap is 0.90 eV, and direct. Here k is in the reciprocal axes of the conventional cell."]}, "run_times": {"this_calculation": ["r²SCAN single point, 3 runs (8 atoms): from 8 s (3×3×3 k-mesh) to 19 s (6×6×6 k-mesh) on 4 vCPUs, summing to 45 s.", "r²SCAN relaxation, 2 runs (8 atoms, 6 steps): 27 s (45 k-points) and 71 s (192 k-points) on 4 vCPUs (Intel Xeon).", "HSEsol relaxation (8 atoms, 3×3×3 k-mesh, 6 steps): 84 s on 16 vCPUs (Intel Xeon).", "r²SCAN single point with band energies, 2 runs (8 atoms, 5×5×5 k-mesh): 8 s (bands at 3 k-points) and 17 s (bands at 59 k-points) on 4 vCPUs (Intel Xeon).", "HSEsol single point with band energies (8 atoms, 4×4×4 k-mesh, bands at 2 k-points): 27 s on 16 vCPUs (AMD EPYC).", "Together these used 41 vCPU-minutes."]}}